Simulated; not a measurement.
{"defect": "interstitial Na", "place": "4.4 Å into the amorphous SiO₂ from interface 2, monoclinic HfO₂(001) over amorphous SiO₂", "stack": "monoclinic HfO₂(001) on amorphous SiO₂", "series": ["interstitial Na in a stack of monoclinic HfO₂(001) on amorphous SiO₂, by its depth at interface 2, monoclinic HfO₂(001) over amorphous SiO₂"], "model": "The clean cell has 267 atoms and is 11.5 × 11.6 Å in the plane. It repeats 13 Å of monoclinic HfO₂ and 14 Å of amorphous SiO₂, with no vacuum. The periodic stack has 13 Å of monoclinic HfO₂(001), at its own lattice, and 14 Å of amorphous SiO₂, with two abrupt interfaces and no hydrogen. The glass was melted and quenched between the crystal's faces, with springs to keep the crystal whole, on the learned potential NEP89, and then annealed on the learned potential PET-MAD, while a restraint kept the layers from polarising along the normal. This one was chosen from 8 that r²SCAN relaxed, by their energies, gaps, built-in fields and odd coordinations. r²SCAN aged it by keeping whichever of 377 local disturbances lowered it, and relaxed its atoms and its period. It is one model of many possible local structures.", "method": "Plane-wave PAW DFT in our DFT code, with waves that fade out about a cutoff of 510 eV and end at 561, the one k-point (¼, ¼, ¼) and 0.01 eV of Gaussian smearing. The meta-GGA r²SCAN and the screened hybrid HSE06 each relaxed all the atoms, at a fixed lattice. The learned potential PET-MAD, which knows no charge, relaxed 78 starts near this site and proposed 32 forms. Rough neutral single points, and then the relaxed states' orbitals, suggested which charges could be stable with the Fermi level between about -0.6 and 6.9 eV on HSE06's scale below. No charge past ±4 was tried, nor past ±2 in a cell that differs from the clean one only by an O atom or an added H. r²SCAN relaxed the likeliest forms, and some that were built by rule, with the charge +1 or 0. In each charge that it held, it also relaxed any new form among the lowest two that another learned potential found from those forms and 32 or more distortions. That search had two rounds, whose starts and forms are counted together, repeats included. The second had more and other distortions, and handed up to twice as many forms to r²SCAN. HSE06 relaxed the lowest of them and further starts, with the charge +1 or 0. Each charge's lowest state was then solved again, in every functional, with a free spin and a search for lower electronic states. A charge counts only if it stays at the defect. Its periodic images are removed by this study's own solution of Komsa and Pasquarello's model, with a Gaussian charge and a fitted dipole between layers of calculated permittivity, lined up at the far atoms. As a check, HSE06 relaxed each state again in a cell of twice the area, without that search. A layer's band edges are calculated apart, in the same functional on a k-mesh, and lined up by the potential at its inner atoms. They are the bulk material's, and lack a thin layer's confinement, though a monolayer's are those of the lone sheet. A crystal's have r²SCAN's shift from spin–orbit coupling, which nothing else has, and a glass's lie in the tails of its bands. No energy has vibrations or temperature.", "known_errors": "Against 10 measured levels of dangling bonds at Si and SiC under SiO₂, HSE06 was 0.58 eV off on average (28% of the gap). That failed our check, as it did no better between like cases than predicting no change. On Si its +1/0 levels were on average 0.31 eV too low (28%), and its 0/−1 levels 0.13 eV too high (12%). On SiC those of a C adatom over a second-layer C, which may not be the measured centre, were 2.01 eV too high (62%). Against 46 measured levels of main-group defects in bulk crystals, placed in the middle of such stacks' channels, HSE06 gave a value for 43, and was 0.13 eV off on average (7% of the gap). That missed our marks, but beat predicting no change between like cases. Against 24 measured levels of transition metals placed likewise, HSE06 was 0.18 eV off on average (13% of the gap). That passed our check. Against 9 measured levels in insulators, which are less surely assigned, HSE06 gave a value for 7, and was 0.54 eV off on average (8% of the insulator's calculated gap), mostly too low. That missed our marks, but beat predicting no change between like cases. Against 36 measured valence offsets at insulators, HSE06 was 0.73 eV off on average (36% of their size), mostly too low. That missed our marks, but beat predicting no change between like cases. HSE06's isotropic hyperfine couplings were a median of 22% from 9 measured ones. That missed our marks, but beat predicting no change between like cases. This stack's HSE06 barrier for holes from monoclinic HfO₂ into amorphous SiO₂, as a mean over its interfaces, is 0.44 eV (43%) under the median of 2 laboratories' measurements. A 4×4 k-mesh moved r²SCAN's formation energies of seven defects by up to 0.03 eV (about 1%) in a stack on Si that is 12 Å wide, and a Si vacancy's by 0.18 eV (about 5%) in one of 11 Å. The search for forms had one round unless the method says two, and it can miss a lower one, above all in a glass. After one round, a harder search put some charge over 0.1 eV lower in r²SCAN in 18 of 70 random defects, by 0.55 eV on average (19% of those formation energies) and up to 1.3. After two, a third round did so in 8 of 50 others, by 0.47 eV on average (23% of those formation energies) and up to 1.0. A state with fewer than two unpaired electrons had our DFT code's light search for lower electronic states, and its standard one lowered none of 180 such states. In 139 defects, VASP's r²SCAN levels on the same structures differed by 0.02 eV on average (0.8% of the first layer's HSE06 gap).", "notes": ["None of the other charges that were tried gave HSE06 a deep level in that range. This cell can't show a shallow level.", "The defect may have further levels in its own layer's wider gap, since a charge whose orbital lies in the bands of monoclinic HfO₂ can't be kept on it here."], "conventions": "Edges, levels and orbitals count from each functional's own valence edge of monoclinic HfO₂, where that layer comes nearest to the defect. A formation energy has the Fermi level there, and exchanges atoms with bcc Na. A solid element has its r²SCAN structure, a dense k-mesh, and no spin unless it's Cr, Mn, Fe, Co or Ni. A hybrid's energy for a metal is a doubtful zero, as the program often warned there of an unstable state, and its search lowered Co and Ni by 0.1 to 0.3 eV an atom. Atoms keep their numbers in the clean stack. The near atoms' places count from the defect's centre, with z across the layers. Each is at its periodic image nearest that, so a bond may cross the cell's edge. An IAO charge is an atom's charge in our DFT code's intrinsic atomic orbitals.", "band_edges_eV": {"HSE06": {"monoclinic HfO₂": {"valence": 0.0, "conduction": 5.68}, "amorphous SiO₂": {"valence": -0.6, "conduction": 6.87}}, "HISS": {"monoclinic HfO₂": {"valence": 0.0, "conduction": 6.51}, "amorphous SiO₂": {"valence": -0.67, "conduction": 7.87}}, "TASK": {"monoclinic HfO₂": {"valence": 0.0, "conduction": 5.51}, "amorphous SiO₂": {"valence": -0.53, "conduction": 7.96}}, "r²SCAN": {"monoclinic HfO₂": {"valence": 0.0, "conduction": 4.58}, "amorphous SiO₂": {"valence": -0.5, "conduction": 5.86}}, "G₀W₀ from HSE06, in the bulk crystal, on HSE06's scale, with no like correction to the defect's levels": {"known_error": "G₀W₀'s edges aren't shown to be better than the hybrids'. It has no vertex terms or vibrations, its gap of Si is 1.41 eV, or 26% over the 1.12 measured at room temperature, and a start from r²SCAN made seven crystals' gaps 6 to 15% narrower.", "monoclinic HfO₂": {"valence": -0.84, "conduction": 5.76}}}, "lowest held charges as the Fermi level rises through the gap of monoclinic HfO₂": {"HSE06": ["+1"], "HISS": ["+1"], "TASK": ["+1"], "r²SCAN": ["+1"]}, "charge_states": [{"charge": "+1", "formation_energy_eV": {"HSE06": -5.47, "HISS": -6.19, "r²SCAN": -4.88}, "in_HSE06": {"net_spin_moment_mu_B": 0, "atoms": [{"atom": "Na268", "bonds_angstrom": {"O220": 2.439, "O262": 2.447, "O132": 2.469, "O250": 2.588}, "bond_angles_degrees": [59.7, 100.4, 110.0, 118.6, 127.6, 130.6], "iao_charge": 0.87}], "new_bonds_angstrom": {"O132–Na268": 2.47, "O220–Na268": 2.44, "O250–Na268": 2.59, "O262–Na268": 2.45}, "largest_move_of_a_host_atom_angstrom": {"within 5 Å": 0.17, "beyond": 0.07}, "included_correction_for_periodic_images_eV": 0.16, "near_atoms_angstrom": {"Na268": [0.0, 0.0, 0.0], "O220": [-0.57, 2.37, -0.18], "O262": [0.45, -1.27, 2.04], "O132": [2.31, -0.25, 0.83], "O250": [-0.55, -0.8, -2.4], "O254": [0.16, 1.66, -2.57], "Si188": [2.01, -0.9, 2.32], "O229": [-1.98, -0.61, 2.49], "O144": [0.13, 2.3, 2.34], "O147": [-2.85, -1.19, -1.26], "Si158": [-0.44, 2.89, -1.74], "Si181": [-0.87, -1.73, 2.84], "Si175": [0.02, 0.31, -3.45], "Si177": [-0.43, 3.27, 1.18], "Si185": [-1.94, -1.67, -2.52], "Si156": [3.84, -0.37, 0.32], "O238": [-1.35, -3.12, 2.17]}}, "change of HSE06's formation energy in a cell of twice the area, eV": 0.01}], "charges_tried_and_not_held": {"HSE06": {"0": "an electron lay in the stack's own empty states, wholly or in part"}, "r²SCAN": {"0": "an electron lay in the stack's own empty states, wholly or in part"}}, "agreement_of_the_functionals": {"formation_energies_of_one_sign": "1 of 1"}, "run_times": ["r²SCAN relaxation in our DFT code (267 atoms): 128 s on 16 vCPUs (AMD EPYC).", "search of the defect's forms with the learned potential PET-MAD, 2 runs (268 atoms): 383 to 618 s each on 16 vCPUs (AMD EPYC).", "r²SCAN single point with a search for lower states in our DFT code (267 atoms): 174 s on 32 vCPUs (AMD EPYC).", "r²SCAN rough single points on the proposed forms in our DFT code, 4 runs (268 atoms): 259 to 347 s each on 16 vCPUs (AMD EPYC 9755, Intel Xeon 6975P-C).", "r²SCAN relaxation in our DFT code, 9 runs (268 atoms): 14 to 40 s each on one H100.", "relaxations with a learned potential, and not DFT, 2 runs (268 atoms): 12 to 15 s each on one shared H100.", "r²SCAN single point with a search for lower states in our DFT code (268 atoms): 20 s on one H100.", "HSE06 relaxation in our DFT code (267 atoms): 445 s on 32 vCPUs (AMD EPYC).", "HSE06 single point with a search for lower states in our DFT code (267 atoms): 61 s on one H200.", "HSE06 relaxation in our DFT code, 4 runs (268 to 535 atoms): 22 to 99 s each on one H100.", "HSE06 single point with a search for lower states in our DFT code (268 atoms): 68 s on one H100.", "HISS single point with a search for lower states in our DFT code (268 atoms): 89 s on one H100.", "HISS single point with a search for lower states in our DFT code (267 atoms): 89 s on one H200.", "TASK single point with a search for lower states in our DFT code (268 atoms): 19 s on one H100.", "TASK single point with a search for lower states in our DFT code (267 atoms): 20 s on one H200."]}